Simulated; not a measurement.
{"step": "Rh(CH2CHCHCH2)(Cp)* → Rh(cyclo[CCHCHCHCH])(CH2CHCHCH2)* + H*", "covered_by": "H*, 20 in the cell, or 12.7 a nm²", "abbreviations": {"Cp": "cyclopentadienyl, C5H5"}, "face": "Rh(111)", "about": "Part of a network of reactions for the thermal atomic layer deposition of Rh on itself. The slab was cut from the crystal at rev-vdW-DF2's lattice (a = 3.811 Å), and is 6.6 Å thick, with its lowest 50% of atoms held. In rev-vdW-DF2's tests of this slab with Cl, CO and an adatom, a finer k-mesh than the energies' moved an energy of adsorption by up to 0.01 eV (0.6%), a wider cell (where the site was the same) by 0.04 eV (2.1%), and more held layers by 0.06 eV (3.0%), where the percentages are of those energies' mean size. The clean slab has no moment in rev-vdW-DF2, but r²SCAN+rVV10 has a magnetic state that is 3 meV an atom lower, which isn't used.", "method": "Plane-wave PAW DFT in our DFT code. rev-vdW-DF2 made the structures and vibrations, from starts that learned potentials proposed, and r²SCAN+rVV10, optB88-vdW and RPBE are single points on those structures. optB88-vdW is close kin to rev-vdW-DF2, so their agreement shows little. RPBE has no dispersion, so it binds large fragments too weakly, to the slab and to each other. A star marks what is adsorbed. Energies are electronic, with no zero-point energy unless they say so. PET-MAD ran with D3 dispersion. The slab is Rh100, with its lowest 50 atoms held, in a cell of 1.57 nm² by 25 Å, with a dipole correction. Its k-mesh is 2×2 shifted for structures and 3×3 for energies, which are extrapolated from a Gaussian smearing of 0.2 eV. Each energy had a search for lower electronic states. rev-vdW-DF2's also tested for a magnet, and the other methods have spin only where it found one. In a bond or a structure the slab's atoms are marked (s) and the layer's (l), and z is from the slab's highest atom under the layer alone. Atoms count as bonded within 1.22 times the sum of their covalent radii plus 0.1 Å, and hollows of different stacking aren't told apart. Wavenumbers are with the slab held still, so by the reduced mass the stretch of a bond to one of its atoms is too low, by up to about half where that atom is much the lighter. The layer is held still too, so the stretch of a heavy atom's bond to one of its light atoms can be several times too low. The layer's copies are spectators, and whatever the equation names is added to them. Every structure has that same count, which stay whole on the slab but are arranged anew, and its energy is taken against the layer alone, as its own search arranged it, which needn't be the lowest way. What is added can squeeze the spectators into the rest of a small cell, which can cost more than on a wide face at this coverage. Only a metal atom that is added, bare or in a complex, may bond to spectators, and not if one of its ligands is their like. Any other bond to one counts as another species, and so as another step. Whether such a layer would form, or last at a process's temperature, isn't tested here. Each reactant and product is at its lowest found, in a cell of its own with the whole layer. But Rh(CH2CHCHCH2)(Cp)* was sought by landing the free molecule, so a lower form may lie behind a barrier. A path may pass through such a form, and the values still count from the given one.", "the_layer_alone_in_rev-vdW-DF2": {"copies_by_their_bonds": {"H to 3 Rh": 20}}, "search": "The learned potential PET-MAD began 18 scans and 40 guesses with the bonds half made, tried tops in 64 further arrangements of the spectators, and refined the lowest. DFT tried 3 of its lowest paths, and a lower one may exist. Moves between sites, of the spectators too, are taken to be faster than the step.", "known_errors": ["Against 15 barriers of small molecules on Ru, Rh, Ir and NiAl, derived from measurements (three are those of functionals that match molecular beams, one of them RPBE), the mean absolute error was 0.41 eV (46% of the mean size) in rev-vdW-DF2, 0.50 (55%) in r²SCAN+rVV10, 0.35 (39%) in optB88-vdW and 0.16 (18%) in RPBE. On average rev-vdW-DF2 put the 7 from the gas 0.56 eV (77%) too low, the 5 splittings on the surface 0.29 eV (31%) too low and the 3 recombinations 0.28 eV (22%) too high. In rev-vdW-DF2, 29 differences between them of over 0.2 eV (0.87 on average) were 58% off, and 86% had the right sign. So rev-vdW-DF2 missed our pass mark (0.2 eV and 25%, with differences under 50% off and 85% right in sign). RPBE met it. Trends between faces are barely tested. No measured case had a halogen, a precursor or a large ligand, or was on Mo or a silicide.", "In all 26 whole reactions that were checked against tabulated enthalpies (of metal halides, carbonyls and RuO₄), all four methods put the way from the gaseous precursor to the film too far uphill, by a mean 1.6 to 1.9 eV a molecule (47% to 57% of the mean size). Their spread doesn't show this error, and how it's shared among the steps is unknown.", "That check is of clean faces. Among spectators only two values were checked, water's binding among O on Ru and CO's barrier to burning among O on Rh (with 0.44 of a layer, against the measured 0.5), and the mean absolute error was 0.18 eV (20% of the mean size) in rev-vdW-DF2, 0.33 (37%) in r²SCAN+rVV10, 0.18 (21%) in optB88-vdW and 0.27 (30%) in RPBE. These are too few for a pass.", "A lower arrangement may exist. A fragment that is no step's reactant has seldom had such a start.", "Of 161 random states and tops on covered faces, a search twice as long from another seed found one lower by over 0.1 eV for 29 (18%), by 1.12 eV at most, and only a higher one for 25. It found one for 1 of the 2 that had none.", "In 14 random cases with no spin in the narrower cells, VASP's r²SCAN+rVV10 gave the saddles' heights over their two ends within 0.008 eV of this program's on average (1.0% of their mean size), and 0.04 eV at worst."], "outcome": "The top is a saddle that was converged on DFT's forces, with a negative curvature along its mode. DFT relaxations from its two sides gave the structures before and after it. Those could stop at 0.05 eV/Å, so either may be a shelf and no true minimum.", "top_above_the_reactants_eV": {"covered": {"rev-vdW-DF2": 1.47, "r²SCAN+rVV10": 1.59, "optB88-vdW": 1.39, "RPBE": 0.97, "range": "0.62 eV, 46% of their mean size (0.20 eV without RPBE)"}, "clean": {"rev-vdW-DF2": 0.54, "r²SCAN+rVV10": 0.54, "optB88-vdW": 0.58, "RPBE": 0.69}}, "top_above_the_free_molecule_eV": {"covered": {"rev-vdW-DF2": -0.47, "r²SCAN+rVV10": -0.73, "optB88-vdW": -0.57, "RPBE": 1.41, "range": "2.14 eV, 269% of their mean size (0.26 eV without RPBE)", "signs": "differ, but only by RPBE's"}, "clean": {"rev-vdW-DF2": -2.3, "r²SCAN+rVV10": -2.75, "optB88-vdW": -2.22, "RPBE": 0.12}}, "rise_of_the_top_from_the_clean_face_eV": {"rev-vdW-DF2": 1.82, "r²SCAN+rVV10": 2.02, "optB88-vdW": 1.66, "RPBE": 1.29, "range": "0.73 eV, 43% of their mean size (0.36 eV without RPBE)", "signs": "agree"}, "entrance": "PET-MAD pressed the molecule through the layer onto the slab and lifted it off in several ways, and DFT relaxed only the highest point of the lowest one or two, with the height of its centre held and springs that keep its bonds from stretching far, which can raise it. A point whose layer then moved by over 0.8 Å is passed over, so the easiest way in may be lower. It lay 3.2 Å from the slab, and at -0.41 eV against the free molecule in rev-vdW-DF2. So no clear barrier over the gas was seen, but the potential may hide one further in.", "rates": {"about": "By transition-state theory, at kT/h over the highest in free energy of the top and the two sides, with no tunnelling, diffusion or count of equivalent paths. Where two fragments meet, a constant is per site, and is to be multiplied by both coverages. The adsorbate's atoms vibrate harmonically on a rigid slab, with imaginary modes and those under 50 cm⁻¹ raised to that, which understates the entropy of what is loosely bound. They leave out the layer's own vibrations and the entropy of its arrangements. The products apart have no energy here, so no rise to them is counted.", "°C": [200, 300, 400], "forward": {"rev-vdW-DF2_zero_point_change_to_the_top_eV": -0.18, "rev-vdW-DF2_prefactor_over_the_top_at_300_°C_per_s": "1.3e+14", "log10_rate_constant_per_s": {"rev-vdW-DF2": [0.2, 2.8, 4.5], "r²SCAN+rVV10": [-1.0, 1.7, 3.6], "optB88-vdW": [1.1, 3.4, 5.1], "RPBE": [5.5, 7.1, 8.3], "range": [6.5, 5.4, 4.7], "range_without_RPBE": [2.1, 1.7, 1.5]}}, "from_the_gas": {"about": "Of an ideal gas that is trapped at every collision, and then either leaves or takes this step, on 15 sites a nm². It assumes a free way to where the path begins, which may be a ready hole in the layer, so the real chance may be orders of magnitude lower.", "collisions_per_site_and_s_at_10_Pa": [5400.0, 4900.0, 4500.0], "log10_chance_per_collision_if_the_way_in_is_free": {"rev-vdW-DF2": [0.0, 0.0, -0.1], "r²SCAN+rVV10": [0.0, 0.0, 0.0], "optB88-vdW": [0.0, 0.0, 0.0], "RPBE": [-18.0, -15.5, -13.7], "range": [18.0, 15.5, 13.7], "range_without_RPBE": [0.0, 0.0, 0.1]}}}, "in_rev-vdW-DF2": {"apart": {"Rh(CH2CHCHCH2)(Cp)*": "Rh to 3 Rh; C to 1 Rh (×4)", "H*": "H to 3 Rh"}, "along_the_path": {"before": {"eV_against_the_top_on_the_structures_mesh": -0.12, "parting_C20–H21_Å": 1.15, "bonded": "Rh to 3 Rh; C to 1 Rh"}, "top": {"eV_against_the_top_on_the_structures_mesh": 0.0, "parting_C20–H21_Å": 1.36, "bonded": "Rh to 3 Rh; C to 1 Rh; H to 2 Rh"}, "after": {"eV_against_the_top_on_the_structures_mesh": -1.62, "parting_C20–H21_Å": 3.6, "bonded": "Rh to 3 Rh; C to 1 Rh (×5); H to 2 Rh; Rh to a spectator's H"}}, "at_the_top": {"bonds_to_the_slab_Å": {"Rh1–Rh(s)": [2.56, 2.63, 2.71], "C20–Rh(s)": [2.18], "H21–Rh(s)": [1.81, 1.92]}, "own_bonds_Å": {"Rh1–C2": 2.19, "Rh1–C5": 2.16, "C2–C5": 1.42, "Rh1–C7": 2.16, "C5–C7": 1.43, "Rh1–C9": 2.16, "C7–C9": 1.43, "C12–C14": 1.37, "C14–C16": 1.45, "C16–C18": 1.37, "Rh1–C20": 2.14, "C12–C20": 1.49, "C18–C20": 1.48, "C20–H21": 1.36}, "bader_charge_e": 0.22, "bader_charges_e": {"Rh1": 0.4, "C2": -0.09, "C5": -0.06, "C7": -0.07, "C9": -0.09, "C12": -0.05, "C14": -0.04, "C16": -0.04, "C18": -0.04, "C20": -0.26}, "work_function_eV": {"the_layer_alone": 5.44, "with_it": 4.67}, "wavenumbers_cm-1": "202i 44 45 63 67 92 111 122 164 166 200 279 304 327 368 401 407 465 533 603 612 653 722 722 730 738 778 827 851 874 891 897 920 929 944 947 1013 1035 1041 1051 1090 1100 1119 1161 1197 1254 1355 1362 1375 1418 1457 1462 1500 3027 3034 3058 3068 3103 3113 3115 3119 3127 3135", "to_the_nearest_spectators_Å": ["H21–H(l) 2.24", "H8–H(l) 2.54", "H13–H(l) 2.65"], "structure_Å": "Rh1 0.00 0.00 2.12; C2 0.61 1.17 3.87; H3 0.74 2.25 3.74; H4 -0.10 0.88 4.65; C5 1.66 0.31 3.46; H6 2.60 0.72 3.06; C7 1.42 -1.09 3.34; H8 2.17 -1.72 2.86; C9 0.10 -1.57 3.60; H10 -0.16 -2.57 3.27; H11 -0.47 -1.20 4.46; C12 -2.72 -0.35 3.16; H13 -2.84 -1.40 2.89; C14 -3.19 0.28 4.28; H15 -3.72 -0.20 5.11; C16 -2.88 1.69 4.19; H17 -3.13 2.43 4.95; C18 -2.21 1.93 3.02; H19 -1.81 2.88 2.68; C20 -2.03 0.65 2.31; H21 -2.99 0.55 1.34; Rh(s) -1.62 0.71 0.17; Rh(s) -0.27 -1.60 -0.04; Rh(s) 1.07 0.68 -0.10; Rh(s) -4.33 0.71 -0.03; H(l) -4.38 2.27 0.94; H(l) 3.71 -2.38 0.95; H(l) -4.35 -2.39 0.96"}}, "notes": ["In RPBE the reactant lies above the free molecule at this structure, so barriers and rates from that state mean little there."], "doubts": ["Some of these results are doubtful; see the notes after them."], "notes_on_the_results": {"doubts": ["Rh(CH2CHCHCH2)(Cp)* has a ring that lies on the surface, and holds its Rh by only one carbon, so it's well on the way to splitting.", "In rev-vdW-DF2 1 of 6 starts of Rh(CH2CHCHCH2)(Cp)* didn't stay as they were. The lowest of those became Rh(CH2CHCHCH2)* + (Cp)*, 0.46 eV above the given state, which may be short-lived.", "Rh(CH2CHCHCH2)(Cp)* on the clean face has a ring that lies on the slab, and holds its Rh by only one carbon, so it's well on the way to splitting.", "In rev-vdW-DF2 2 of 5 starts of Rh(CH2CHCHCH2)(Cp)* on the clean face didn't stay as they were. The lowest of those became Rh(CH2CHCHCH2)* + (Cp)*, 0.44 eV below the given state, which may be short-lived."]}, "run_times": ["a search for a fragment's layers with the learned potential PET-MAD (137 atoms): 1,607 s on 16 vCPUs (AMD EPYC).", "anneals by molecular dynamics, and relaxations with a learned potential, and not DFT (120 atoms): 125 s on one shared H100.", "relaxations with a learned potential, and not DFT (120 atoms): 1 s on one shared H100.", "rev-vdW-DF2 relaxation of a slab in our DFT code, 4 runs (120 atoms): 61 to 103 s each on 16 vCPUs (AMD EPYC).", "rev-vdW-DF2 single point on a slab in our DFT code, with a search for lower electronic states, 4 runs (120 to 141 atoms): 41 to 895 s each on 16 vCPUs (AMD EPYC).", "a search for a fragment's poses with the learned potential PET-MAD (121 atoms): 1,165 s on 16 vCPUs (AMD EPYC).", "a search for a step's saddles with the learned potential PET-MAD, 2 runs (121 to 141 atoms): 1,721 to 1,880 s each on 16 vCPUs (AMD EPYC).", "a search for a fragment's poses among spectators with the learned potential PET-MAD (141 atoms): 1,636 s on 16 vCPUs (Intel Xeon).", "rev-vdW-DF2 search for a saddle and its ends in our DFT code, with the learned potential PET-MAD choosing the steps (141 atoms): 4,143 s on 16 vCPUs (AMD EPYC).", "r²SCAN+rVV10 single point on a slab in our DFT code, with a search for lower electronic states, 2 runs (120 to 141 atoms): 307 to 1,432 s each on 16 vCPUs (AMD EPYC, Intel Xeon).", "optB88-vdW single point on a slab in our DFT code, with a search for lower electronic states, 2 runs (120 to 141 atoms): 83 to 128 s each on 16 vCPUs (AMD EPYC).", "RPBE single point on a slab in our DFT code, with a search for lower electronic states, 2 runs (120 to 141 atoms): 66 to 360 s each on 16 vCPUs (AMD EPYC, Intel Xeon).", "rev-vdW-DF2 force constants of an adsorbate by finite differences in our DFT code, 4 runs (141 atoms): 1,036 to 2,918 s each on 16 vCPUs (AMD EPYC, Intel Xeon)."]}